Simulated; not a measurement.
{"material": "amorphous SiO₂/largely crystalline HfO₂ with an oxide layer of 50% Ga and 50% Gd", "family": "dipole layers between amorphous silica and largely crystalline hafnia", "design": {"dopant": "Ga", "codopant": "Gd", "share": 50}, "added_cations_1e14_per_cm2": {"Ga": 3.63, "Gd": 3.63}, "method": "Learned potentials made this structure. NEP89 quenched the two films, and PET-MAD relaxed them, and then, with every mass set to 25 u, melted the middle of the stack at 5000 K, held it at 3200 K for 4.5 ps, cooled it to 1400 K in 9 ps and then to 100 K, and relaxed it. r²SCAN in VASP at 420 eV (PAW, Γ point, dipole correction) then relaxed it for up to 12 steps, towards 0.12 eV/Å. Atoms tagged 0 stayed where the potentials put them, and those tagged 2 moved as one body. A threshold shift is the vacuum step of a blank, which is the same stack with a layer of HfO₂, less this stack's. The learned potential is poor for open 4f shells, so it melted Y in place of Gd, and only the DFT relaxation tells the two apart. There Gd is trivalent, with its 4f electrons held in the core, so their levels are left out of the gap. Our DFT code has no PAW file of Eu, Gd or Yb with 4f in the core, so VASP calculated these cells. The undoped ones are our DFT code's.", "check_against_measurements": "This method missed its check: for six elements, differences between mean shifts were 0.32 V off, where 0.25 was allowed and predicting no change gives 0.44. That supports a large change's direction, and not its size. The other quantities are unchecked. No measured shift was compared for Ga. Measured with Gd alone, in other stacks: about −0.35 V from a cap of unknown dose, though +0.11 V without the gate's silicon overlayer (Caraveo-Frescas et al., Applied Physics Letters, 2012).", "limits": "There is no silicon channel, gate metal or fixed charge, and the layer was put at the interface by hand. The potentials have no explicit long-range electrostatics. PET-MAD's energies favour large dipoles more than r²SCAN's do, so it probably exaggerates differences between layers. The slab's free faces can set its gap. The melt's height is fixed by an assumed volume for each oxide, which the added thickness mostly repeats.", "note": "This is one small glass. Its step scatters from glass to glass by 0.6 to 1.2 V, depending on the layer, so only the mean of many is a prediction. A state's shares are of its weight inside VASP's PAW spheres, and another division would give other shares.", "zero_of_the_shifts": "The blank only adds HfO₂ to HfO₂, which should shift nothing, yet its vacuum step lies 0.26 ± 0.05 V from that of the stack with no layer, for an unknown cause. So the zero of these shifts is unsure by about that much, and those from the blank were mostly more negative than the measured ones. This layer's mean shift is negative from the blank and positive from the stack with no layer, so the calculation doesn't show which way it moves a threshold.", "threshold_shift_of_all_cells_V": {"mean": -0.247, "standard_error": 0.072, "cells": 127, "mean_from_the_stack_with_no_layer": 0.017}, "r2SCAN": {"vacuum_step_hafnia_less_silica_eV": -1.758, "slab_gap_eV": 3.811, "highest_filled_state_shares": {"O": 0.88, "Si": 0.01, "Hf": 0.0, "Ga": 0.02, "Gd": 0.09}, "lowest_empty_state_shares": {"O": 0.15, "Si": 0.0, "Hf": 0.85, "Ga": 0.0, "Gd": 0.0}, "threshold_shift_V": 0.704, "largest_force_left_eV_per_angstrom": 0.117, "dopants": {"Ga": {"effective_coordination_number": 4.01, "oxygen_bond_angstrom": 1.864, "share_of_its_oxygens_on_Si": 0.47, "share_of_its_oxygens_on_Hf": 0.33}, "Gd": {"effective_coordination_number": 4.69, "oxygen_bond_angstrom": 2.252, "share_of_its_oxygens_on_Si": 0.55, "share_of_its_oxygens_on_Hf": 0.3}}, "Si_O_Si_bridges": 42, "oxygens_on_one_Si": 13, "O_O_bonds": 0}, "structure_from_the_learned_potentials": {"cell_angstrom": [10.5, 10.5, 29.0], "elements": "O Si O O O Si Si Si Si O O Si O O Si O O Si O O O Si O O O O O Si Si Si O O O O O Si O Si O Si O O O Si Si O O O Si Si O O Si O Si O O O O O O Si O O Si O O O O O O Si Hf O O Hf O Hf O Hf O O Hf O Hf O O O O O Hf Hf Hf O O Hf O O O Hf O Hf O Hf O O O O Hf Hf Hf Hf O Hf O O O Hf O O O O O Hf O Hf O O O O Hf O O O O Hf O O O O O Hf O O O Ga Ga O Gd Gd O O Gd Gd O O O O Ga O O O O Ga", "tags": "00010110100001111010110111100011010001011100000110011110100001100101011122221121112222111111222122112222111122111222211221212211111221112122221111111111111111111111", "positions_angstrom": [[9.705, 2.914, 5.349], [5.353, 4.503, 6.76], [2.316, 9.972, 5.874], [4.653, 4.522, 10.692], [0.91, 6.389, 7.69], [6.473, 8.786, 14.109], [3.243, 1.927, 12.49], [0.956, 6.766, 6.091], [1.032, 7.164, 16.71], [6.154, 0.969, 7.956], [7.594, 1.298, 5.788], [10.492, 2.656, 8.5], [0.578, 3.699, 7.404], [8.546, 8.231, 10.449], [3.483, 3.53, 9.981], [0.509, 9.151, 13.165], [1.004, 9.885, 10.669], [9.18, 1.547, 6.126], [5.383, 10.388, 10.326], [6.654, 5.392, 6.381], [6.986, 3.832, 10.688], [0.876, 10.423, 12.261], [1.204, 1.643, 8.878], [10.128, 0.923, 12.453], [8.057, 8.759, 14.097], [2.469, 4.63, 9.278], [10.271, 6.813, 13.509], [7.882, 5.614, 7.386], [3.874, 9.891, 6.411], [2.011, 6.292, 8.876], [4.82, 1.538, 12.311], [6.375, 6.376, 10.094], [5.508, 2.968, 6.243], [9.987, 9.941, 16.061], [10.183, 0.298, 5.776], [0.75, 9.684, 6.34], [4.953, 0.424, 5.708], [7.914, 6.962, 9.749], [9.308, 1.839, 7.724], [1.984, 3.266, 15.004], [9.552, 0.762, 9.96], [1.482, 6.999, 10.161], [0.666, 5.363, 5.268], [6.073, 1.426, 6.39], [3.725, 6.947, 6.573], [9.153, 5.271, 6.542], [5.13, 4.514, 8.381], [8.877, 5.763, 10.544], [8.603, 4.101, 10.408], [10.303, 4.247, 6.083], [4.221, 5.457, 6.116], [9.918, 3.657, 9.568], [0.494, 0.183, 9.307], [7.468, 0.887, 11.627], [6.071, 4.761, 9.71], [3.804, 10.355, 7.975], [8.995, 3.008, 11.62], [2.442, 7.147, 5.637], [4.506, 8.368, 6.336], [0.769, 9.697, 7.973], [0.193, 8.203, 5.874], [5.933, 0.438, 11.787], [2.745, 2.965, 11.372], [7.91, 7.113, 8.037], [4.909, 0.551, 8.925], [4.498, 8.634, 18.044], [7.689, 4.542, 8.608], [4.16, 2.097, 9.367], [3.37, 6.848, 8.169], [2.328, 0.577, 12.561], [5.761, 9.228, 15.557], [8.998, 1.416, 11.395], [0.963, 6.302, 23.294], [0.954, 2.3, 21.726], [0.963, 4.825, 21.91], [4.461, 1.048, 23.306], [5.903, 5.194, 16.406], [2.842, 9.96, 18.227], [2.712, 5.152, 23.726], [0.954, 1.96, 19.607], [7.846, 0.629, 17.984], [9.814, 6.119, 19.891], [6.21, 3.711, 22.2], [6.213, 10.4, 23.732], [0.959, 1.045, 23.306], [7.959, 10.079, 21.912], [6.18, 0.849, 19.862], [2.721, 3.377, 20.038], [2.692, 8.682, 20.01], [0.925, 0.494, 18.027], [6.406, 4.657, 18.254], [4.52, 2.075, 19.601], [7.961, 6.301, 23.297], [4.457, 7.549, 21.718], [0.961, 10.08, 21.904], [9.711, 4.637, 18.508], [2.71, 2.342, 23.68], [7.956, 2.302, 21.72], [0.898, 3.4, 18.195], [9.486, 9.97, 18.132], [6.213, 7.591, 23.674], [7.96, 1.05, 23.304], [4.462, 10.076, 21.917], [2.711, 3.71, 22.204], [9.687, 3.406, 20.108], [10.089, 7.354, 16.096], [2.784, 0.9, 19.672], [5.637, 2.359, 15.513], [6.21, 8.963, 22.202], [9.71, 8.966, 22.19], [6.211, 9.894, 18.422], [2.734, 4.542, 18.298], [7.859, 8.627, 18.056], [4.461, 6.296, 23.301], [2.704, 7.594, 23.671], [9.703, 2.346, 23.682], [7.956, 7.551, 21.711], [1.009, 7.273, 19.668], [1.368, 8.33, 17.844], [9.712, 5.156, 23.724], [4.46, 4.825, 21.911], [4.318, 5.194, 14.301], [9.711, 7.597, 23.661], [4.342, 7.233, 19.549], [4.457, 2.298, 21.721], [2.709, 8.962, 22.196], [5.71, 7.393, 13.792], [4.561, 3.548, 18.24], [2.605, 6.052, 19.874], [8.119, 5.874, 18.084], [7.976, 7.282, 19.554], [9.712, 10.402, 23.722], [6.211, 5.15, 23.725], [9.778, 8.675, 19.843], [6.117, 6.174, 19.592], [7.934, 2.006, 19.608], [2.706, 10.4, 23.725], [5.847, 9.879, 13.023], [7.96, 4.829, 21.909], [0.963, 7.551, 21.708], [6.208, 2.342, 23.675], [9.709, 3.713, 22.205], [8.06, 3.39, 18.113], [9.67, 0.894, 19.716], [4.598, 0.66, 17.83], [0.948, 0.517, 16.06], [1.467, 6.211, 13.928], [3.136, 2.454, 14.048], [4.52, 6.095, 12.391], [4.582, 0.633, 15.394], [0.895, 2.167, 15.426], [2.655, 10.305, 16.158], [4.6, 6.92, 15.791], [10.42, 7.538, 11.447], [2.204, 6.973, 15.61], [2.95, 3.766, 16.254], [6.284, 3.396, 20.063], [6.203, 8.664, 20.054], [9.767, 8.382, 14.567], [2.627, 6.789, 12.69], [0.926, 5.889, 17.793], [1.279, 4.447, 14.238], [3.945, 6.13, 17.831], [4.842, 3.928, 15.494]]}, "structure_after_r2SCAN": {"cell_angstrom": [10.5, 10.5, 29.0], "elements": "O Si O O O Si Si Si Si O O Si O O Si O O Si O O O Si O O O O O Si Si Si O O O O O Si O Si O Si O O O Si Si O O O Si Si O O Si O Si O O O O O O Si O O Si O O O O O O Si Hf O O Hf O Hf O Hf O O Hf O Hf O O O O O Hf Hf Hf O O Hf O O O Hf O Hf O Hf O O O O Hf Hf Hf Hf O Hf O O O Hf O O O O O Hf O Hf O O O O Hf O O O O Hf O O O O O Hf O O O Ga Ga O Gd Gd O O Gd Gd O O O O Ga O O O O Ga", "tags": "00010110100001111010110111100011010001011100000110011110100001100101011122221121112222111111222122112222111122111222211221212211111221112122221111111111111111111111", "positions_angstrom": [[9.705, 2.914, 5.349], [5.353, 4.503, 6.76], [2.316, 9.972, 5.874], [4.79, 4.372, 10.652], [0.91, 6.389, 7.69], [6.913, 8.701, 14.016], [3.437, 1.856, 12.357], [0.956, 6.766, 6.091], [1.379, 6.822, 16.47], [6.154, 0.969, 7.956], [7.594, 1.298, 5.788], [10.492, 2.656, 8.5], [0.578, 3.699, 7.404], [8.431, 8.242, 10.456], [3.544, 3.52, 9.935], [0.802, 9.085, 13.107], [1.097, 9.861, 10.608], [9.18, 1.547, 6.126], [5.487, 10.335, 10.282], [6.654, 5.392, 6.381], [7.119, 3.78, 10.707], [1.075, 10.366, 12.203], [1.204, 1.643, 8.878], [10.312, 0.849, 12.437], [8.482, 8.632, 13.774], [2.516, 4.633, 9.279], [10.611, 6.674, 13.355], [7.882, 5.614, 7.386], [3.874, 9.891, 6.411], [2.011, 6.292, 8.876], [5.008, 1.448, 12.218], [6.403, 6.293, 10.096], [5.508, 2.968, 6.243], [10.404, 9.648, 15.816], [10.183, 0.298, 5.776], [0.75, 9.684, 6.34], [4.953, 0.424, 5.708], [7.901, 6.945, 9.74], [9.308, 1.839, 7.724], [2.275, 3.104, 14.848], [9.624, 0.76, 9.974], [1.448, 6.966, 10.165], [0.666, 5.363, 5.268], [6.073, 1.426, 6.39], [3.725, 6.947, 6.573], [9.153, 5.271, 6.542], [5.13, 4.514, 8.381], [8.904, 5.765, 10.58], [8.729, 4.088, 10.572], [10.303, 4.247, 6.083], [4.221, 5.457, 6.116], [9.927, 3.637, 9.594], [0.54, 0.178, 9.29], [7.627, 0.864, 11.613], [6.193, 4.651, 9.649], [3.804, 10.355, 7.975], [9.157, 2.992, 11.745], [2.442, 7.147, 5.637], [4.506, 8.368, 6.336], [0.769, 9.697, 7.973], [0.193, 8.203, 5.874], [6.116, 0.355, 11.721], [2.827, 2.905, 11.313], [7.91, 7.113, 8.037], [4.909, 0.551, 8.925], [4.918, 8.242, 17.692], [7.689, 4.542, 8.608], [4.184, 2.061, 9.335], [3.37, 6.848, 8.169], [2.537, 0.505, 12.434], [6.395, 9.167, 15.533], [9.154, 1.395, 11.438], [1.412, 5.824, 22.964], [1.403, 1.822, 21.396], [1.411, 4.347, 21.58], [4.909, 0.57, 22.976], [6.281, 4.936, 16.192], [3.275, 9.582, 17.923], [3.161, 4.674, 23.396], [1.398, 1.55, 19.308], [8.326, 0.202, 17.668], [10.254, 5.68, 19.597], [6.659, 3.233, 21.87], [6.661, 9.922, 23.402], [1.408, 0.567, 22.976], [8.407, 9.601, 21.582], [6.624, 0.421, 19.48], [3.159, 2.927, 19.755], [3.153, 8.26, 19.693], [1.367, 0.128, 17.746], [6.86, 4.228, 17.941], [4.965, 1.646, 19.269], [8.41, 5.823, 22.967], [4.906, 7.071, 21.388], [1.409, 9.602, 21.574], [10.145, 4.214, 18.22], [3.158, 1.864, 23.35], [8.405, 1.824, 21.39], [1.353, 3.026, 17.939], [9.949, 9.54, 17.882], [6.662, 7.113, 23.344], [8.409, 0.572, 22.974], [4.91, 9.598, 21.587], [3.159, 3.232, 21.874], [10.123, 2.954, 19.794], [10.398, 7.06, 15.965], [3.222, 0.481, 19.374], [6.004, 2.168, 15.308], [6.659, 8.485, 21.872], [10.158, 8.488, 21.86], [6.664, 9.488, 18.003], [3.158, 4.174, 18.083], [8.32, 8.213, 17.769], [4.91, 5.818, 22.971], [3.153, 7.116, 23.341], [10.152, 1.868, 23.352], [8.405, 7.073, 21.381], [1.441, 6.838, 19.37], [1.752, 7.984, 17.6], [10.16, 4.678, 23.394], [4.909, 4.347, 21.581], [4.696, 5.03, 14.07], [10.16, 7.119, 23.331], [4.784, 6.855, 19.244], [4.906, 1.82, 21.391], [3.158, 8.484, 21.866], [6.094, 7.346, 13.715], [4.978, 3.19, 17.979], [3.03, 5.634, 19.639], [8.559, 5.441, 17.808], [8.393, 6.852, 19.237], [10.161, 9.924, 23.392], [6.66, 4.672, 23.395], [10.216, 8.229, 19.57], [6.537, 5.748, 19.247], [8.375, 1.561, 19.274], [3.155, 9.922, 23.395], [6.115, 9.844, 13.035], [8.409, 4.351, 21.579], [1.412, 7.073, 21.378], [6.656, 1.864, 23.345], [10.158, 3.235, 21.875], [8.514, 2.962, 17.799], [10.116, 0.453, 19.42], [5.002, 0.292, 17.536], [1.367, 0.247, 15.797], [1.828, 6.033, 13.642], [3.438, 2.354, 13.908], [4.953, 6.07, 12.209], [4.984, 0.414, 15.075], [1.241, 1.942, 15.256], [3.062, 9.994, 15.863], [4.931, 6.695, 15.627], [10.381, 7.608, 11.401], [2.541, 6.734, 15.357], [3.301, 3.594, 16.046], [6.741, 2.947, 19.738], [6.621, 8.236, 19.692], [10.136, 8.202, 14.483], [3.043, 6.725, 12.527], [1.34, 5.521, 17.518], [1.551, 4.292, 14.103], [4.277, 5.795, 17.583], [5.184, 3.724, 15.227]]}, "run_times": ["melt and quench of 2 cells with the learned potential PET-MAD, 64 runs (164 atoms): 2,057 to 6,006 s each on 4 vCPUs (AMD EPYC, Intel Xeon).", "r²SCAN relaxation in VASP, 128 runs (164 atoms): 803 to 10,857 s each on 16 vCPUs (AMD EPYC, Intel Xeon).", "HSE06 single point in VASP, 4 runs (164 atoms): 1,574 to 2,315 s each on 16 vCPUs (AMD EPYC, Intel Xeon)."]}